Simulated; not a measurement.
{"formula": "Pu(IO3)4", "space_group": "P4_2/n", "property": "Bader charges", "method": {"name": "r²SCAN+rVV10, with Bader's analysis of the density", "program": "our DFT code", "known_error": "In our tests on over 100 crystals, our DFT code's and VASP's mean charges of an element differed by 0.01 e in the median, and by about 0.3 e at most, in perchlorates, where our DFT code's match a calculation with all the electrons."}, "notes": ["A Bader charge is not an oxidation state: in a salt it's usually smaller, and in an alloy it also counts how the atoms share the space.", "Our own script averages the atoms' charges, and gives any maximum of the density on a bond between two like atoms of a non-metal or metalloid to those atoms.", "The values leave out spin–orbit coupling.", "The remaining notes are on the crystal's structure and ground state.", "A partly filled 5f shell has several states in r²SCAN, and a calculation can end in one that is up to 0.1 eV per atom above the lowest, with another gap and another ranking of the magnetic orders.", "r²SCAN puts the filled 5f levels of plutonium too high and the empty ones too low, so the real gap may be much wider than r²SCAN's, as it was by 1.5 to 2 eV in our tests of three dioxides.", "r²SCAN+rVV10 can choose the wrong magnetic order, or give one to a crystal that really has none."], "caution": "The crystal's structure or ground state is in some doubt; see the notes after the results.", "values": {"mean_charges_e": {"Pu": 2.63, "I": 2.71, "O": -1.12}, "mean_basin_volumes_Å3": {"Pu": 15.2, "I": 16.5, "O": 14.2}}, "structure": {"origin_choice": 2, "cell": {"a": 9.728, "c": 5.311}, "sites": [["Pu", "2a", 0.25, 0.25, 0.25], ["I", "8g", 0.0285, 0.7494, 0.2206], ["O", "8g", 0.0581, 0.3353, 0.0415], ["O", "8g", 0.0918, 0.3266, 0.5503], ["O", "8g", 0.1256, 0.8355, 0.7536]], "relaxed_in": "r²SCAN+rVV10", "starting_structure": "a measured one from the Crystallography Open Database"}, "ground_state": {"method": "r²SCAN+rVV10", "program": "our DFT code", "energy_above_hull_meV_per_atom": 0, "magnetic_order": "ferromagnetic", "kind_of_order_is_decided_in_this_method": false}, "notes_on_the_results": {"notes": ["The remaining notes are on the crystal's structure and ground state.", "The ground state's moments on plutonium are the spins alone, without the orbital moments that spin–orbit coupling brings. The real moments on plutonium, and their order, may be quite different, or they may vanish.", "The magnetic order is undecided, since the lowest states are too close to rank with confidence."]}, "run_times": {"this_property": ["Our DFT code, r²SCAN+rVV10 single point with Bader charges (34 atoms, 90 k-points, spin-polarised): 81 s on 16 vCPUs (AMD EPYC)."]}}